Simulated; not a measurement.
{"formula": "LuYO2(O2)", "space_group": "Cm", "property": "surface energy and band edges", "of": {"face": "(2 0 1)", "terminations": ["O, with O at 0.59 Å and Y at 0.72 Å beneath it as cut", "O, with O at 0.64 Å and Lu at 0.76 Å beneath it as cut"]}, "method": {"name": "r²SCAN on a slab", "program": "dft"}, "notes": ["The cut breaks 7.5 Lu–O (2.21 to 2.34 Å) and 7.5 Y–O (2.23 to 2.38 Å) bonds per nm², for the two new faces together.", "The slab's two sides differ, so its energy and stress are their means, and any pair of numbers is in the order of the terminations.", "The slab is bare and stoichiometric. A learned potential (PET-OMat) chose its cut.", "The remaining notes are on the crystal's structure and ground state.", "The gap in r²SCAN is typically 20 to 30% too narrow, by our tests."], "caution": "Some of these results are doubtful; see the notes after them.", "structure": {"cell": {"a": 6.77, "b": 3.65, "c": 6.103, "beta": 96.04}, "sites": [["Lu", "2a", 0, 0, 0], ["Y", "2a", 0.3635, 0, 0.457], ["O", "2a", 0.0346, 0, 0.3693], ["O", "2a", 0.327, 0, 0.0773], ["O", "2a", 0.5872, 0, 0.7842], ["O", "2a", 0.7745, 0, 0.6817]], "relaxed_in": "r²SCAN", "starting_structure": "a calculated one from the Alexandria database", "slab": {"atoms": 42, "thickness_A": 19.7, "surface_cell": {"a": 3.65, "b": 7.51, "gamma": 104.1}}}, "values": {"mean_surface_energy_J_per_m2": null, "ionisation_energy_eV": null, "electron_affinity_eV": null}, "ground_state": {"method": "r²SCAN", "program": "dft", "energy_above_hull_meV_per_atom": 17, "magnetic_order": "none"}, "notes_on_the_results": {"notes": ["As cut, the slab has an electric field inside, from a polar cut or from charge that passes between its sides, and it wasn't relaxed. Another termination of this face needn't have one. Such a field tilts a slab's levels, and makes its energy depend on its thickness. So its figures are unreliable, and none is given as a value."], "on_the_method": {"known_error": "None applies, since it gives no value."}}, "run_times": {"this_property": ["The learned potential PET-OMat, first guess at the structure, which DFT may not use (6 atoms): 8 s on 4 vCPUs (AMD EPYC).", "The learned potential PET-OMat, screening and relaxations of candidate slabs, 5 runs (at most 128 atoms): from 51 s (1 face) to 4.9 min (14 faces) on 16 vCPUs (AMD EPYC), summing to 10 min.", "r²SCAN single point, 8 runs (cell with vacuum): from 21 s (42 atoms, 18 k-points) to 5.8 min (84 atoms, 72 k-points) on 16 vCPUs (AMD EPYC), summing to 11 min.", "r²SCAN single point, 5 runs: from 11 s (6 atoms, 192 k-points) to 51 s (30 atoms, 24 k-points, cell with vacuum) on 4 vCPUs (AMD EPYC), summing to 2.1 min.", "r²SCAN single point, 5 runs (6 atoms): from 6 s (162 k-points) to 2.1 min (2,700 k-points) on 4 vCPUs, summing to 2.7 min.", "r²SCAN single point (36 atoms, 12 k-points, cell with vacuum): 23 s on 16 vCPUs (AMD EPYC).", "r²SCAN single point, 2 runs: 5 s (30 atoms, 135 k-points, cell with vacuum) and 5 s (12 atoms, 1,440 k-points) on one H100 GPU.", "r²SCAN relaxation in a fixed cell, 3 runs (cell with vacuum): from 53 s (36 atoms, 9 k-points, 6 steps) to 3.6 min (30 atoms, 60 k-points, 5 steps) on 4 vCPUs (Intel Xeon), summing to 6.3 min.", "r²SCAN relaxation in a fixed cell, 2 runs (cell with vacuum): 32 s (54 atoms, 9 k-points, 6 steps) and 73 s (42 atoms, 60 k-points, 7 steps) on 16 vCPUs (AMD EPYC).", "r²SCAN single point with band energies (54 atoms, 12 k-points, bands at 20 k-points, cell with vacuum): 50 s on 16 vCPUs (AMD EPYC).", "r²SCAN single point with band energies, 2 runs (6 atoms, bands at 1 k-point): 6 s (75 k-points) and 7 s (108 k-points) on 4 vCPUs (AMD EPYC).", "HSE06 single point with band energies (6 atoms, 75 k-points, bands at 8 k-points): 11 s on 16 vCPUs (AMD EPYC).", "HSE06 single point, 2 runs (cell with vacuum): 37 s (36 atoms, 4 k-points) and 2.1 min (30 atoms, 24 k-points) on 16 vCPUs (AMD EPYC).", "Together these used 8.0 vCPU-hours and 10 s of an H100.", "These runs were for 6 cuts of its faces together."]}}